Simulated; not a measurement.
{"formula": "Zn2GeO4", "space_group": "R-3", "property": "phonon spectrum", "method": {"name": "harmonic phonons by finite displacements in r²SCAN", "program": "The DFT code for the forces and phonopy 4.13 for the interpolation, with our own scripts for the force constants and sums", "known_error": "In our tests of r²SCAN on insulators without moments, the highest optical frequency at Γ, without any longitudinal shift, was typically 1.3% from the measured one (91 crystals) and the entropy at 298 K 1.2% (62), with nine in ten within about 6 and 4%, but one soft polar mode was 30% too low."}, "notes": ["The force constants are from frozen waves at 4 distinct wavevectors, on a superlattice that is at least 17 Å across.", "The LO–TO splitting is from Born charges and ε∞ found by perturbation theory with r²SCAN.", "The optical frequencies at Γ are without the shift of the longitudinal modes.", "The sums over the modes are given whether or not the crystal survives to each temperature, and leave out anharmonicity and thermal expansion.", "An instability between the calculated wavevectors could be missed, as could a weak one to a uniform strain.", "The Debye temperature is that of a Debye spectrum with the same mean frequency, and can lie far from the usual one, which rests on the sound waves.", "The dispersion's lines are in the reciprocal axes of the conventional cell, and run from Γ up to the wave that doubles the primitive cell. A point with * is interpolated, which is least sure for the lowest branches, and can make a real mode imaginary. At ζ = 0 the longitudinal modes have their shift for that direction. Only the lowest and the highest modes are listed, and … stands for the rest.", "Wavevectors q are in the reciprocal axes of the conventional cell. After ≡ comes the shortest equivalent one.", "The remaining notes are on the crystal's structure and ground state.", "A real form can lie above another if it is made at high pressure or temperature. DFT can also misrank two forms, as r²SCAN puts rutile above anatase, and hcp Co above bcc.", "The gap in r²SCAN is typically 20 to 30% too narrow, by our tests."], "caution": "The crystal's structure or ground state is in some doubt; see the notes after the results.", "structure": {"cell": {"a": 14.249, "c": 9.516}, "sites": [["Zn", "18f", 0.0215, 0.2117, 0.0843], ["Zn", "18f", 0.0243, 0.2152, 0.4172], ["Ge", "18f", 0.0196, 0.2143, 0.7498], ["O", "18f", 0.0027, 0.3279, 0.7485], ["O", "18f", 0.0842, 0.2088, 0.9037], ["O", "18f", 0.0877, 0.2106, 0.5976], ["O", "18f", 0.1015, 0.2142, 0.2501]], "relaxed_in": "r²SCAN", "starting_structure": "a measured one from the Crystallography Open Database"}, "values": {"has_imaginary_modes": false, "highest_frequency_cm-1": 814, "optical_frequencies_at_gamma_cm-1": [65, 68, 68, 72, 80, 80, 91, 91, 92, 94, 94, 99, 99, 104, 106, 113, 114, 115, 115, 116, 116, 125, 130, 142, 142, 143, 143, 145, 157, 162, 172, 172, 175, 175, 183, 192, 192, 195, 195, 195, 207, 207, 212, 213, 213, 221, 221, 224, 227, 234, 240, 240, 246, 246, 248, 258, 258, 271, 288, 288, 290, 293, 293, 296, 303, 303, 304, 311, 311, 316, 316, 319, 327, 327, 361, 482, 482, 489, 489, 489, 490, 522, 522, 524, 526, 526, 526, 544, 545, 545, 551, 551, 552, 567, 567, 571, 574, 587, 587, 726, 726, 726, 729, 734, 734, 737, 737, 745, 745, 761, 761, 768, 768, 774, 779, 784, 784, 790, 792, 795, 795, 797, 797], "highest_longitudinal_frequency_at_gamma_cm-1": 814, "frequencies_at_zone_boundary_cm-1": {"q = (0, 1/2, 1) ≡ (1/2, 1/2, 0)": [35, 42, 62, 64, 72, 75, 82, 85, 86, 91, 97, 98, 100, 101, 102, 103, 108, 112, 116, 122, 122, 123, 126, 128, 132, 132, 135, 136, 145, 148, 151, 159, 161, 163, 165, 169, 174, 177, 177, 182, 188, 194, 195, 196, 204, 204, 209, 211, 217, 218, 227, 228, 236, 237, 242, 248, 248, 250, 252, 258, 284, 286, 289, 290, 293, 298, 300, 304, 304, 306, 311, 312, 319, 323, 325, 336, 340, 348, 479, 481, 482, 490, 491, 505, 520, 526, 527, 528, 534, 536, 539, 539, 549, 556, 560, 565, 568, 573, 577, 580, 584, 587, 725, 725, 729, 730, 735, 736, 739, 741, 746, 748, 757, 761, 768, 777, 783, 783, 785, 790, 793, 794, 796, 797, 806, 808], "q = (1/2, 0, 1/2)": [49, 50, 60, 62, 78, 80, 83, 85, 90, 90, 94, 95, 97, 98, 104, 110, 113, 118, 122, 123, 126, 130, 131, 133, 136, 137, 140, 141, 145, 145, 150, 151, 162, 164, 168, 172, 176, 177, 182, 184, 185, 193, 195, 198, 205, 206, 209, 210, 216, 217, 218, 220, 225, 227, 241, 242, 246, 246, 253, 254, 277, 278, 285, 288, 290, 295, 302, 302, 308, 311, 313, 316, 320, 320, 331, 332, 347, 349, 484, 484, 486, 487, 496, 500, 521, 522, 528, 528, 533, 537, 544, 545, 551, 551, 562, 567, 567, 569, 577, 577, 589, 590, 726, 726, 729, 729, 732, 737, 739, 745, 750, 752, 754, 758, 762, 774, 786, 786, 787, 789, 791, 793, 798, 800, 802, 807], "q = (0, 0, 3/2) ≡ (0, 1, 1/2)": [64, 69, 82, 82, 83, 83, 91, 91, 92, 92, 93, 94, 110, 110, 115, 115, 120, 125, 125, 125, 129, 129, 136, 137, 139, 139, 139, 141, 141, 150, 158, 158, 161, 161, 164, 171, 172, 172, 173, 180, 180, 180, 189, 194, 196, 196, 197, 197, 219, 219, 223, 223, 225, 229, 229, 230, 236, 236, 259, 260, 277, 277, 285, 285, 298, 300, 307, 307, 315, 315, 315, 320, 328, 328, 329, 329, 331, 344, 482, 482, 490, 490, 494, 502, 527, 527, 528, 528, 536, 536, 543, 549, 551, 551, 560, 560, 575, 575, 578, 578, 585, 587, 722, 728, 728, 729, 729, 732, 742, 744, 744, 744, 754, 754, 777, 783, 783, 787, 787, 787, 796, 796, 799, 800, 802, 802]}, "dispersion_cm-1": {"(ζ, 0, 0)": {"ζ = 0": [0, 0, 0, 65, 68, 68, 72, 80, 80, 91, 91, 92, 94, 94, 99, 99, 103, 106, 113, 114, "…", 792, 795, 795, 797, 797, 814], "ζ = 3/4*": [41, 47, 65, 69, 76, 77, 81, 82, 85, 92, 92, 96, 99, 101, 102, "…", 793, 797, 798, 804, 808], "ζ = 3/2": [35, 42, 62, 64, 72, 75, 81, 85, 86, 91, 97, 98, 100, 101, 102, "…", 794, 796, 797, 806, 808]}, "(ζ, ζ, 0)": {"ζ = 0": [0, 0, 0, 65, 68, 68, 72, 80, 80, 91, 91, 92, 94, 94, 99, 99, 103, 106, 113, 114, "…", 792, 795, 795, 797, 797, 814], "ζ = 1/3*": [29, 34, 64, 68, 73, 75, 80, 83, 86, 89, 92, 95, 96, 100, 101, "…", 795, 795, 798, 802, 810], "ζ = 1/2": [35, 42, 62, 64, 72, 75, 81, 85, 86, 91, 97, 98, 100, 101, 102, "…", 794, 796, 797, 806, 808]}, "(0, 0, ζ)": {"ζ = 0": [0, 0, 0, 65, 68, 68, 72, 80, 80, 91, 91, 92, 94, 94, 99, 99, 103, 106, 113, 114, 115, 115, 116, 116, "…", 790, 790, 795, 795, 797, 797, 810], "ζ = 3/4*": [55, 62, 62, 67, 76, 76, 80, 80, 87, 87, 87, 95, 95, 95, 97, 110, 110, 110, 119, 119, 128, 131, 132, 132, "…", 792, 792, 792, 795, 800, 805, 805], "ζ = 3/2": [64, 69, 82, 82, 83, 83, 91, 91, 92, 92, 93, 94, 110, 110, 115, 115, 120, 125, 125, 125, 129, 129, 136, "…", 787, 796, 796, 799, 800, 802, 802]}}, "density_of_states": {"bin_width_cm-1": 50, "percent_of_modes": [1, 9, 14, 11, 11, 7, 9, 0, 0, 4, 8, 7, 0, 0, 8, 10, 2]}, "mean_frequency_cm-1": 365, "mean_frequency_by_element_cm-1": {"Zn": 190, "Ge": 300, "O": 469}, "debye_temperature_of_the_mean_frequency_K": 701, "widest_gap_cm-1": 132, "branch_groups": [{"branches": 60, "range_cm-1": [0, 264], "kinetic_energy_percent": {"Zn": 49, "O": 38, "Ge": 14}}, {"branches": 18, "range_cm-1": [271, 361], "kinetic_energy_percent": {"Ge": 37, "O": 35, "Zn": 28}}, {"branches": 6, "range_cm-1": [479, 506], "kinetic_energy_percent": {"O": 89}}, {"branches": 18, "range_cm-1": [520, 590], "kinetic_energy_percent": {"O": 92}}, {"branches": 24, "range_cm-1": [722, 814], "kinetic_energy_percent": {"O": 89, "Ge": 11}}], "zero_point_energy_meV_per_atom": 68.0, "vibrational_free_energy_meV_per_atom": {"50 K": 68, "100 K": 66, "200 K": 55, "298 K": 37, "600 K": -54, "1000 K": -230}, "vibrational_entropy_J_per_K_mol_atoms": {"50 K": 1.7, "100 K": 6.0, "200 K": 14.4, "298 K": 21.1, "600 K": 35.9, "1000 K": 47.9}, "isochoric_heat_capacity_J_per_K_mol_atoms": {"50 K": 3.7, "100 K": 9.0, "200 K": 15.2, "298 K": 18.7, "600 K": 22.9, "1000 K": 24.1}, "isochoric_specific_heat_at_298_K_J_per_g_K": 0.491, "mean_on_site_force_constant_N_per_m": {"Zn": 188, "Ge": 586, "O": 264}, "rms_displacement_along_one_axis_at_298_K_Å": {"Zn": 0.092, "Ge": 0.079, "O": 0.104}, "rms_displacement_along_one_axis_at_0_K_Å": {"Zn": 0.043, "Ge": 0.037, "O": 0.06}, "rms_displacement_by_axis_at_298_K_Å": {"Zn": {"c": 0.084, "perpendicular to c": 0.096}, "Ge": {"c": 0.072, "perpendicular to c": 0.082}, "O": {"c": 0.095, "perpendicular to c": 0.109}}}, "measured": ["Measured: heat capacity 131.9 J/(mol K) (298.15 K, calorimetry).", "Measured: heat capacity 131.86 J/(mol K) (298.15 K).", "Measured: heat capacity 131.9 J/(mol K), or 18.84 J/(K·mol of atoms) (298.15 K, calorimetry).", "Measured: highest zone-centre phonon 802 cm⁻¹ (micro-Raman).", "Measured: standard entropy 145.12 J/(mol K) (298.15 K).", "Measured: standard entropy 20.73 J/(K·mol of atoms) (298.15 K, third-law entropy from heat capacity measured from 0.5 to 400 K)."], "ground_state": {"method": "r²SCAN", "program": "dft", "energy_above_hull_meV_per_atom": 8, "magnetic_order": "none"}, "notes_on_the_results": {"notes": ["The zone's boundary is listed only where a wave doubles the cell. The softest mode there has 49% of its kinetic energy on Zn, 26% on Ge and 25% on O, and moves the atoms mostly perpendicular to c. O moves furthest.", "The remaining notes are on the crystal's structure and ground state.", "The crystal lies 8 meV per atom above another structure of this formula, one from Alexandria in space group P4_122."]}, "run_times": {"this_property": ["r²SCAN single point, 190 runs: from 15 s (42 atoms, 32 k-points) to 63 s (84 atoms, 16 k-points) on 16 vCPUs (AMD EPYC), summing to 2.2 h.", "r²SCAN DFPT permittivity and Born charges with their ground state (42 atoms, 3×3×3 k-mesh, further k-points of its own for the field's response): 69 s on 16 vCPUs (AMD EPYC).", "phonopy, phonon spectrum and thermal properties from given force constants (42 atoms): 11 s on 4 vCPUs (AMD EPYC).", "phonopy, phonon density of states from given force constants (42 atoms): 5 s on 4 vCPUs (AMD EPYC).", "phonopy, phonon dispersion from given force constants (42 atoms): 2 s on 4 vCPUs (AMD EPYC).", "Together these used 35 vCPU-hours."]}}